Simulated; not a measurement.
{"guest": "Ta", "face": "NiSi₂(111)", "about": "Ta in place of Si, from the face inwards. That bears on whether it gathers at the face of a growing film of NiSi2, or is buried in it. The face was cut from the crystal with a = 5.44 Å, with Si outermost.", "method": "Plane-wave PAW DFT in VASP 6.6.1, with its usual datasets at 450 eV. rev-vdW-DF2 made the structures, from the proposals of the learned potential PET-MAD. RPBE, BEEF-vdW and r²SCAN+rVV10 are single points on those, with all lengths scaled to each one's own lattice. The face is an ideal one, in a small cell with no other defect, and energies are electronic unless they say otherwise. The slab is Ni16Si32, 10.9 Å thick with its lowest 16 atoms held, in a cell of 0.51 nm² by 24.5 Å. Its k-mesh is 3×3 for structures and 5×5 for energies, which are extrapolated from a Gaussian smearing of 0.2 eV, and have a dipole correction. The slab's runs have no spin, and each state was tested for a magnet from one start in rev-vdW-DF2. Against rev-vdW-DF2's, lengths are +0.8% in RPBE, +0.3% in BEEF-vdW, -1.0% in r²SCAN+rVV10. The guest is counted from solid Ta, and the atom that it replaces from solid Si, which needn't be in equilibrium with this compound.", "search": "One Si atom was replaced in each of 4 of its planes. At each site, PET-MAD relaxed 32 starts up to 1.5 Å off the site, and DFT the lowest one or two that stayed within 2.4 Å of it and left the other atoms on theirs. Any structure in which whole planes of the film had slid was set aside, even if lower, since these values are for the unfaulted film. The guest may be lower between the atoms, on top of the face, or where a neighbour has filled the site, none of which is sought here, and nor is any barrier.", "known_errors": ["Our check against measurements, mostly quoted ones, had only lone atoms in pure metals, with no halogen and only two on a lattice site. It added the interstitials' zero-point energies. For the deepest H's energy against the enthalpy of solution in the bulk, in 14 cases (H), rev-vdW-DF2 was off by a mean 0.11 eV (24% of their mean size), and by 21% in the changes between them, which met our mark. The first figure is 42% in RPBE, 52% in BEEF-vdW and 23% in r²SCAN+rVV10. For the face's state against the deepest, beside the enthalpy of segregation, in 15 cases (C, S, Si and H), rev-vdW-DF2 was off by a mean 0.29 eV (23% of their mean size), and by 56% in the changes between them, which missed our mark. The first figure is 25% in RPBE, 25% in BEEF-vdW and 30% in r²SCAN+rVV10. Those on a lattice site were off by 0.70 eV (50%) and 0.75 eV (79%), against measurements that we had marked beforehand as weak.", "In random samples, the differences between a case's states and tops moved by a mean 0.01 eV (1% of their mean size) and at most 0.10 eV, in 174 cases, with two more k-points each way in rev-vdW-DF2. Lone atoms' formation energies then moved by a mean 0.01 eV (1% of their mean size) and at most 0.14 eV, in 171 cases. The Bader charges' grid wasn't tested.", "Our DFT code, a second code with its own datasets, differed on the energies between states and tops by a mean 0.02 eV (1% of their mean size) and at most 0.14 eV, in 122 cases, and in r²SCAN+rVV10 by a mean 0.02 eV (1% of their mean size) and at most 0.15 eV, in 122 cases. It didn't repeat the formation energies.", "On lattice sites, a larger slab moved those differences in rev-vdW-DF2 by a mean 0.11 eV (13% of their mean size) and at most 0.53 eV, in 18 cases, and the formation energies by a mean 0.09 eV (5% of their mean size) and at most 0.59 eV, in 20 cases.", "Between the atoms, a larger slab moved those differences in rev-vdW-DF2 by a mean 0.08 eV (4% of their mean size) and at most 0.37 eV, in 9 cases, and the formation energies by a mean 0.05 eV (4% of their mean size) and at most 0.20 eV, in 9 cases.", "With three times the starts, on the same potential, 1 of 119 states and 1 of 15 tops were new or over 0.05 eV lower."], "sites": [{"site_under_the_outermost_atoms_Å": 0.0, "the_guest_lies": "beside or over the vacancy, rather than in it", "formation_energy_eV": {"rev-vdW-DF2": 0.82, "RPBE": 0.56, "BEEF-vdW": 0.57, "r²SCAN+rVV10": 1.1, "range": "0.54 eV, 71% of their mean size", "signs": "agree"}, "energy_over_that_at_4.6_Å_eV": {"rev-vdW-DF2": 0.04, "RPBE": -0.18, "BEEF-vdW": -0.24, "r²SCAN+rVV10": 0.1, "range": "0.34 eV, 243% of their mean size", "signs": "differ"}, "in_rev-vdW-DF2": {"move_off_the_site_Å": 2.15, "height_over_the_clean_face's_outermost_atoms_Å": -2.15, "nearest_neighbours_Å": {"Si": [2.51, 2.51, 2.51, 2.53, 2.53, 2.53, 2.57], "Ni": [2.75, 2.75, 2.75, 2.8, 2.8, 2.8]}, "bader_charge_e": 0.86, "largest_move_of_a_film_atom_Å": 0.38, "it_and_its_neighbours_Å": "Ta 0.00 0.00 -2.15; Si -2.04 1.18 -3.04; Si 0.00 -2.35 -3.03; Si 2.04 1.18 -3.03; Si 1.97 -1.14 -1.06; Si -1.98 -1.14 -1.07; Si 0.00 2.28 -1.07; Si 0.00 0.00 -4.72; Ni 2.00 1.16 -0.66; Ni -2.00 1.16 -0.66; Ni 0.00 -2.31 -0.66; Ni -1.95 -1.13 -3.81; Ni 0.00 2.26 -3.81; Ni 1.96 -1.13 -3.81"}}, {"site_under_the_outermost_atoms_Å": 1.4, "the_guest_lies": "in the site", "formation_energy_eV": {"rev-vdW-DF2": 1.02, "RPBE": 0.97, "BEEF-vdW": 1.06, "r²SCAN+rVV10": 1.23, "range": "0.26 eV, 24% of their mean size", "signs": "agree"}, "energy_over_that_at_4.6_Å_eV": {"rev-vdW-DF2": 0.25, "RPBE": 0.22, "BEEF-vdW": 0.25, "r²SCAN+rVV10": 0.22, "range": "0.03 eV, 13% of their mean size", "signs": "agree"}, "in_rev-vdW-DF2": {"move_off_the_site_Å": 0.04, "height_over_the_clean_face's_outermost_atoms_Å": -1.4, "nearest_neighbours_Å": {"Ni": [2.4, 2.4, 2.4, 2.5], "Si": [2.64, 2.64, 2.64, 2.73, 2.73, 2.73]}, "bader_charge_e": 1.13, "largest_move_of_a_film_atom_Å": 0.14, "it_and_its_neighbours_Å": "Ta 0.00 0.00 -1.40; Ni 0.00 2.28 -0.66; Ni 1.98 -1.14 -0.66; Ni -1.98 -1.14 -0.66; Ni 0.00 0.00 -3.90; Si -1.94 1.12 0.00; Si 1.94 1.12 0.00; Si 0.00 -2.24 0.00; Si 1.91 -1.10 -3.01; Si -1.91 -1.10 -3.01; Si 0.00 2.20 -3.01"}}, {"site_under_the_outermost_atoms_Å": 3.0, "the_guest_lies": "in the site", "formation_energy_eV": {"rev-vdW-DF2": 0.55, "RPBE": 0.51, "BEEF-vdW": 0.57, "r²SCAN+rVV10": 0.76, "range": "0.25 eV, 42% of their mean size", "signs": "agree"}, "energy_over_that_at_4.6_Å_eV": {"rev-vdW-DF2": -0.23, "RPBE": -0.23, "BEEF-vdW": -0.24, "r²SCAN+rVV10": -0.25, "range": "0.02 eV, 8% of their mean size", "signs": "agree"}, "in_rev-vdW-DF2": {"move_off_the_site_Å": 0.13, "height_over_the_clean_face's_outermost_atoms_Å": -2.91, "nearest_neighbours_Å": {"Ni": [2.4, 2.45, 2.45, 2.45], "Si": [2.7, 2.7, 2.7, 2.77, 2.77, 2.77]}, "bader_charge_e": 1.16, "largest_move_of_a_film_atom_Å": 0.21, "it_and_its_neighbours_Å": "Ta 0.00 0.00 -2.91; Ni 0.00 0.00 -0.51; Ni -1.97 1.14 -3.83; Ni 1.97 1.14 -3.83; Ni 0.00 -2.27 -3.83; Si 1.94 1.12 -1.40; Si 0.00 -2.24 -1.40; Si -1.94 1.12 -1.40; Si -1.91 -1.10 -4.59; Si 0.00 2.20 -4.59; Si 1.91 -1.10 -4.59"}}, {"site_under_the_outermost_atoms_Å": 4.6, "the_guest_lies": "in the site", "formation_energy_eV": {"rev-vdW-DF2": 0.78, "RPBE": 0.74, "BEEF-vdW": 0.81, "r²SCAN+rVV10": 1.01, "range": "0.27 eV, 32% of their mean size", "signs": "agree"}, "in_rev-vdW-DF2": {"move_off_the_site_Å": 0.06, "height_over_the_clean_face's_outermost_atoms_Å": -4.55, "nearest_neighbours_Å": {"Ni": [2.45, 2.45, 2.45, 2.46], "Si": [2.72, 2.72, 2.72, 2.72, 2.72, 2.72]}, "bader_charge_e": 1.14, "largest_move_of_a_film_atom_Å": 0.23, "it_and_its_neighbours_Å": "Ta 0.00 0.00 -4.55; Ni 1.99 -1.15 -3.70; Ni -1.99 -1.15 -3.70; Ni 0.00 2.29 -3.70; Ni 0.00 0.00 -7.01; Si 0.00 2.22 -6.12; Si 0.00 -2.22 -2.99; Si -1.93 -1.11 -6.12; Si 1.93 1.11 -2.99; Si -1.93 1.11 -2.99; Si 1.93 -1.11 -6.12"}}], "run_times": ["rev-vdW-DF2 single points on a crystal at several volumes in VASP, 3 runs (1 to 3 atoms): 395 to 471 s each on 16 vCPUs (AMD EPYC).", "RPBE single points on a crystal at several volumes in VASP, 3 runs (1 to 3 atoms): 23 to 51 s each on 16 vCPUs (AMD EPYC).", "BEEF-vdW single points on a crystal at several volumes in VASP, 3 runs (1 to 3 atoms): 386 to 430 s each on 16 vCPUs (AMD EPYC).", "r²SCAN+rVV10 single points on a crystal at several volumes in VASP, 3 runs (1 to 3 atoms): 97 to 367 s each on 16 vCPUs (AMD EPYC).", "a search with the learned potential PET-MAD, 5 runs (48 atoms): 31 to 57 s each on 16 vCPUs (AMD EPYC, Intel Xeon).", "rev-vdW-DF2 relaxation of a slab in VASP, with the learned potential PET-MAD choosing the steps, 8 runs (48 atoms): 277 to 418 s each on 16 vCPUs (AMD EPYC, Intel Xeon).", "rev-vdW-DF2 single point on a slab in VASP, with Bader's charges by critic2, 5 runs (48 atoms): 316 to 452 s each on 16 vCPUs (AMD EPYC, Intel Xeon).", "RPBE, BEEF-vdW and r²SCAN+rVV10 single points on a slab in VASP, 5 runs (48 atoms): 1,467 to 2,337 s each on 16 vCPUs (AMD EPYC, Intel Xeon).", "rev-vdW-DF2 test for spin in VASP, 5 runs (48 atoms): 600 to 952 s each on 16 vCPUs (AMD EPYC)."]}